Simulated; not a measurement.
{"formula": "Pd5ZnP", "space_group": "P4/mmm", "property": "surface energy and work function", "of": {"face": "(1 0 1)", "terminations": ["Pd, with Pd at 0.29 Å and ZnP at 0.99 Å beneath it as cut", "Pd, with Pd at 0.70 Å and Pd at 0.99 Å beneath it as cut"]}, "method": {"name": "r²SCAN on a slab", "program": "dft", "known_error": "In our r²SCAN tests, work functions were 0.2 eV too low on average and up to 0.7 (37 faces of 16 crystals), and five elements' mean surface energies within 21% of measurement; compounds' are untested."}, "notes": ["The surface stress is rough: in our test on one face of a metal, it went from 0.8 to 1.9 N/m with the mesh and the thickness.", "The cut breaks 29.5 Pd–Pd (2.75 to 2.82 Å), 13.1 Pd–Zn (2.75 to 2.78 Å) and 6.6 Pd–P (2.41 Å) bonds per nm², for the two new faces together.", "The slab's two sides differ, so its energy and stress are their means, and any pair of numbers is in the order of the terminations.", "The slab is bare and stoichiometric. A learned potential (PET-OMat) chose its cut and starting positions, from which r²SCAN relaxed it, with its middle held. A reconstruction may have been missed, and no other thickness was tried."], "structure": {"cell": {"a": 3.893, "c": 6.797}, "sites": [["Pd", "1a", 0, 0, 0], ["Pd", "4i", 0, 0.5, 0.2922], ["Zn", "1c", 0.5, 0.5, 0], ["P", "1b", 0, 0, 0.5]], "relaxed_in": "r²SCAN", "starting_structure": "a calculated one from the Materials Project", "slab": {"atoms": 28, "thickness_A": 13.5, "surface_cell": {"a": 3.89, "b": 7.83, "gamma": 90.0}}}, "values": {"mean_surface_energy_J_per_m2": 1.51, "work_function_eV": [4.56, 4.5], "mean_tensile_surface_stress_averaged_over_directions_N_per_m": 1.8, "outer_atoms_move_out_from_slab_middle_A": [{"Pd": -0.14}, {"Pd": -0.18}]}, "ground_state": {"method": "r²SCAN", "program": "dft", "energy_above_hull_meV_per_atom": 0, "magnetic_order": "none"}, "notes_on_the_results": {"notes": ["Another cut of this face gives 1.51 J/m²."]}, "run_times": {"this_property": ["The learned potential PET-OMat, first guess at the structure, which DFT may not use (7 atoms): 9 s on 4 vCPUs (AMD EPYC).", "The learned potential PET-OMat, screening and relaxations of candidate slabs, 3 runs (at most 112 atoms): from 35 s (1 face) to 3.5 min (13 faces) on 16 vCPUs, summing to 4.7 min.", "r²SCAN relaxation in a fixed cell, 5 runs (cell with vacuum): from 28 s (28 atoms, 49 k-points, 4 steps) to 91 s (56 atoms, 30 k-points, 5 steps) on 16 vCPUs (AMD EPYC), summing to 4.3 min.", "r²SCAN single point, 8 runs: from 17 s (14 atoms, 10×10×10 k-mesh) to 96 s (56 atoms, 56 k-points, cell with vacuum) on 16 vCPUs (AMD EPYC), summing to 5.9 min.", "r²SCAN single point, 2 runs (7 atoms): 36 s (1,904 k-points) and 48 s (1,960 k-points) on 4 vCPUs (AMD EPYC).", "Together these used 4.1 vCPU-hours.", "These runs were for 5 cuts of its faces together."]}}